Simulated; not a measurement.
{"formula": "La3Mg3IrPd2", "space_group": "P-62m", "property": "orbital make-up of the electronic states", "method": {"name": "r²SCAN, with Löwdin's projections of the states", "program": "our DFT code", "known_error": "In our tests on 61 crystals, our DFT code and VASP agreed within 0.05 eV on a centre and 1 point on a share nine times in ten, but another choice of orbitals often changes a share by 10 to 60% of itself, and typically moves a centre by 0.1 eV, or by 0.3 for an early metal's d and 0.7 for a metal's p."}, "notes": ["Our DFT code projects the states on free atoms' orbitals, made orthogonal by Löwdin's method, and our own script averages over energy, so counts and shares are approximate.", "A shell's centre is the mean energy of the middle 80% of its filled states, over all its element's atoms, and its marks are the means around their 10% and 90% points. Its count includes its share of the bonds, so a formally empty shell has one too.", "Energies are from the Fermi level, and states are counted down to −12 eV, or −17 for La 5d. A shell may have gaps between its marks, so its centre is a mean and needn't be a level. Weight in a distant band can pull a mark far out, and the centre too.", "Densities of states are of both spins, and are converged to about 5%, except beside narrow peaks and in dips. Those at the Fermi level are averaged over about 0.1 eV, so beside a steep edge they take in its tail.", "The rest of the states lies in shells that aren't named, such as most elements' outer s, or in no orbital, as between the atoms. Most metals' empty p shells aren't projected on, so their neighbours' counts and shares take in part of that weight.", "The d shell of La is wide enough to take in part of the neighbours' states, so its weight in the filled states and at the Fermi level can be too high.", "The f shell of La is empty in the free atom, so its count is mixed in from other states, and its weight in the filled states and at the Fermi level depends much on the projection.", "These states are calculated without spin–orbit coupling, which would split Ir 5d."], "values": {"filled_shells": {"La 5d": {"electrons_per_atom": 2.4, "centre_eV": -2.13, "lower_mark_eV": -4.0, "upper_mark_eV": -0.3}, "La 4f": {"electrons_per_atom": 0.2, "centre_eV": -1.92, "lower_mark_eV": -3.6, "upper_mark_eV": -0.2}, "Ir 5d": {"electrons_per_atom": 8.5, "centre_eV": -2.35, "lower_mark_eV": -3.2, "upper_mark_eV": -1.3}, "Pd 4d": {"electrons_per_atom": 9.3, "centre_eV": -3.39, "lower_mark_eV": -3.9, "upper_mark_eV": -2.8}}, "states_at_the_fermi_level_per_eV_per_atom": 0.68, "mean_states_per_eV_per_atom_in_ranges_from_the_fermi_level": {"−1.5 to 0 eV": 0.5, "−0.3 to 0 eV": 0.53, "0 to 0.3 eV": 0.79, "0 to 1.5 eV": 0.8}, "shares_at_the_fermi_level_percent": {"La 5d": 54, "Ir 5d": 6, "La 4f": 6, "Pd 4d": 3, "the rest": 30}, "states_at_the_fermi_level_per_eV_per_atom_of_its_element": {"La 5d": 1.1, "La 4f": 0.13, "Ir 5d": 0.38, "Pd 4d": 0.098}}, "structure": {"cell": {"a": 7.602, "c": 4.251}, "sites": [["La", "3f", 0.4071, 0, 0], ["Mg", "3g", 0.7693, 0, 0.5], ["Ir", "1a", 0, 0, 0], ["Pd", "2d", "1/3", "2/3", 0.5]], "relaxed_in": "r²SCAN", "starting_structure": "a calculated one from the Open Quantum Materials Database"}, "ground_state": {"method": "r²SCAN", "program": "our DFT code", "energy_above_hull_meV_per_atom": 19, "magnetic_order": "none"}, "notes_on_the_results": {"notes": ["Within 1.5 eV of the Fermi level the density of states, per eV and atom and averaged over about 0.1 eV, is highest (1.18) at +0.95 eV. It stays above half of that from −0.08 to +1.18 eV. Within 1.5 eV of the Fermi level it is lowest (0.20) at −1.35 eV."]}, "run_times": {"this_property": ["Our DFT code, r²SCAN single point with density of states (9 atoms, 288 k-points, 1,600-point k-mesh for the density of states): 27 s on 16 vCPUs (AMD EPYC)."]}}